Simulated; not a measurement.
{"formula": "Ca2In2S5", "space_group": "P-3m1", "property": "electronic permittivity and Born charges", "method": {"name": "HSE06 perturbation theory, with the ions held, on the structure from r²SCAN+rVV10", "program": "dft", "known_error": "In our tests of HSE06 on 19 crystals without moments, the electronic permittivity was typically 2% from the measured one, and at worst 35% too low."}, "notes": ["Those differ slightly, which adds to the error of any difference between the runs, and can by itself fail a check.", "The indices and the reflectance, at normal incidence, hold well below the gap and above the vibrations, and the polarisability is by Clausius and Mossotti's relation. A single permittivity is a mean over directions, and the single index and the reflectance follow from the mean electronic permittivity. The principal indices are listed lowest first, and the birefringence is their spread.", "Tensors have x along a and y in the plane of a and b, and a Born tensor is that of the atom at its site's listed position, with a row for each direction of the field. An element's sites are numbered in the structure's order.", "The structure's stability wasn't tested in HSE06.", "The remaining notes are on the crystal's structure and ground state.", "The gap in r²SCAN+rVV10 is typically 20 to 30% too narrow, by our tests."], "caution": "Some of these results are doubtful; see the notes after them.", "structure": {"cell": {"a": 4.014, "c": 16.074}, "sites": [["Ca", "2d", "1/3", "2/3", 0.1024], ["In", "2d", "1/3", "2/3", 0.6567], ["S", "1a", 0, 0, 0], ["S", "2d", "1/3", "2/3", 0.4081], ["S", "2d", "1/3", "2/3", 0.8041]], "relaxed_in": "r²SCAN+rVV10", "starting_structure": "a calculated one, made by putting other elements into a structure from the Materials Project or the Crystallography Open Database and relaxing it with the learned potential PET-OMat"}, "values": {"electronic_permittivity": 4.87, "refractive_index": 2.21, "principal_refractive_indices": [2.203, 2.207, 2.207], "birefringence": 0.004, "reflectance_below_the_gap": 0.141, "electronic_polarisability_Å3_per_formula_unit": 30.2, "electronic_permittivity_tensor": [[4.87, 0, 0], [0, 4.87, 0], [0, 0, 4.85]], "born_charges_e": [{"site": "Ca", "mean": 2.32, "tensor": [[2.31, 0, 0], [0, 2.31, 0], [0, 0, 2.34]]}, {"site": "In", "mean": 2.81, "tensor": [[2.98, 0, 0], [0, 2.98, 0], [0, 0, 2.46]]}, {"site": "S1", "mean": -2.39, "tensor": [[-2.36, 0, 0], [0, -2.36, 0], [0, 0, -2.46]]}, {"site": "S2", "mean": -2.05, "tensor": [[-2.47, 0, 0], [0, -2.47, 0], [0, 0, -1.19]]}, {"site": "S3", "mean": -1.88, "tensor": [[-1.64, 0, 0], [0, -1.64, 0], [0, 0, -2.38]]}]}, "ground_state": {"method": "r²SCAN+rVV10", "program": "dft", "energy_above_hull_meV_per_atom": 40, "magnetic_order": "none"}, "notes_on_the_results": {"notes": ["The field's k-mesh was a little too coarse. So HSE06's response is corrected by two thirds of the change that r²SCAN shows from that mesh to a converged one, since HSE06's electronic permittivity changed by about that share in our tests. Uncorrected, the mean electronic permittivity is 4.80.", "Where the gap without exact exchange is narrow or closed, as it is here, HSE06's electronic permittivity can be far off."]}, "run_times": {"this_property": ["HSE06 single point (9 atoms, 36 k-points): 22 s on 16 vCPUs (AMD EPYC).", "HSE06 DFPT permittivity and Born charges with their ground state (9 atoms, 36 k-points): 7.9 min on 16 vCPUs (AMD EPYC).", "r²SCAN DFPT permittivity and Born charges with their ground state (9 atoms, 36 k-points): 50 s on 4 vCPUs (AMD EPYC).", "r²SCAN DFPT permittivity and Born charges with their ground state (9 atoms, 144 k-points, further k-points of its own for the field's response): 96 s on 4 vCPUs (Intel Xeon Platinum 8259CL).", "Together these used 2.4 vCPU-hours."]}}